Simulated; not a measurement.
{"formula": "CuVO(SeO3)2", "space_group": "P2_1/c", "property": "altermagnetism and spin splitting", "method": {"name": "r²SCAN+rVV10", "program": "dft", "known_error": "Its classing of a given order agreed with a second analysis for all 137 antiferromagnets in our tests, so it is as sure as the calculated order and structure."}, "notes": ["In the calculated order, spins are opposed in all of the Cu–Cu pairs at 3.06 Å and in all of the V–V pairs at 3.45 Å. The real crystal's pattern can be another.", "The remaining notes are on the crystal's structure and ground state.", "r²SCAN binds monovalent Cu in oxides too weakly against divalent Cu and the metal, by about 0.1 eV for each Cu atom in our test against measurement. So it makes Cu₂O unstable against CuO and Cu, though the real one is stable.", "Without a U, the gap in r²SCAN+rVV10 of a compound with moments on an open d shell can be several times too narrow.", "r²SCAN+rVV10 can choose the wrong magnetic order, or give one to a crystal that really has none."], "structure": {"cell": {"a": 7.865, "b": 8.826, "c": 8.415, "beta": 101.04}, "sites": [["Cu", "4e", 0.1323, 0.1231, 0.4836], ["V", "4e", 0.2005, 0.5068, 0.4454], ["Se", "4e", 0.1771, 0.673, 0.785], ["Se", "4e", 0.383, 0.2305, 0.2506], ["O", "4e", 0.0587, 0.595, 0.6103], ["O", "4e", 0.0822, 0.5923, 0.9325], ["O", "4e", 0.0839, 0.6534, 0.2748], ["O", "4e", 0.2286, 0.181, 0.0787], ["O", "4e", 0.2772, 0.1028, 0.7702], ["O", "4e", 0.3349, 0.1074, 0.3873], ["O", "4e", 0.365, 0.6109, 0.5179]], "relaxed_in": "r²SCAN+rVV10", "starting_structure": "a measured one from the Crystallography Open Database"}, "values": {"is_altermagnet": false, "largest_spin_moment_within_a_sphere_μB": 0.67, "best_other_order_less_best_altermagnet_meV_per_magnetic_atom": -5.4}, "ground_state": {"method": "r²SCAN+rVV10", "program": "dft", "energy_above_hull_meV_per_atom": 15, "magnetic_order": "antiferromagnetic"}, "notes_on_the_results": {"notes": ["It isn't an altermagnet, since a translation takes one spin's atoms to the other's, which makes the two spins' bands the same at every k-point. Of the orders that were searched, the best altermagnet lies 5.4 meV per Cu or V atom higher."]}}